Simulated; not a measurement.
{"formula": "BiHgBr5", "space_group": "C2/c", "property": "electric field gradients and quadrupole couplings", "method": {"name": "r²SCAN+rVV10", "program": "dft", "known_error": "These runs use's own PAW data, which differ from the ground state's."}, "notes": ["Spin–orbit coupling is left out, which can move the gradients at and beside Bi and Hg. In our tests it moved some heavy elements' by next to nothing, and Bi's in Bi₂Se₃ by over half.", "We haven't compared a gradient at Hg with measurement, so the known error doesn't cover it.", "The remaining notes are on the crystal's structure and ground state.", "Without spin–orbit coupling, the gap in r²SCAN+rVV10 of a compound of Pb, Bi or Po can be far wider than the real one, as it is in PbTe and Bi₂Te₃.", "With spin–orbit coupling a gap in r²SCAN+rVV10 is usually too narrow, so it needn't be nearer the real one than the gap without."], "caution": "Some of these results are doubtful; see the notes after them.", "values": {"sites": {"Bi": {"Vzz_1e21_V_per_m2": -20.8, "asymmetry": 0.31, "Vzz_axis": "towards a neighbouring Br", "isotope": "209Bi", "quadrupole_coupling_size_MHz": 212, "highest_NQR_line_MHz": 35.1}, "Hg": {"Vzz_1e21_V_per_m2": -26.4, "asymmetry": 0.31, "isotope": "201Hg", "quadrupole_coupling_size_MHz": 247, "highest_NQR_line_MHz": 126}, "Br1": {"Vzz_1e21_V_per_m2": 40.5, "asymmetry": 0.21, "isotope": "79Br", "quadrupole_coupling_size_MHz": 303, "highest_NQR_line_MHz": 152}, "Br2": {"Vzz_1e21_V_per_m2": -22.8, "asymmetry": 0.95, "isotope": "79Br", "quadrupole_coupling_size_MHz": 170, "highest_NQR_line_MHz": 97.2}, "Br3": {"Vzz_1e21_V_per_m2": -32.4, "asymmetry": 1.0, "isotope": "79Br", "quadrupole_coupling_size_MHz": 242, "highest_NQR_line_MHz": 140}}}, "structure": {"cell": {"a": 10.721, "b": 9.261, "c": 10.906, "beta": 117.15}, "sites": [["Bi", "4c", 0.25, 0.25, 0], ["Hg", "4e", 0, 0.1172, 0.25], ["Br", "4e", 0, 0.6971, 0.25], ["Br", "8f", 0.1094, 0.3369, 0.1531], ["Br", "8f", 0.1801, 0.0524, 0.4961]], "relaxed_in": "r²SCAN+rVV10", "starting_structure": "a calculated one from the Alexandria database"}, "ground_state": {"method": "r²SCAN+rVV10", "program": "dft", "energy_above_hull_meV_per_atom": 72, "magnetic_order": "none"}, "notes_on_the_results": {"notes": ["The gradients are for atoms at rest. Vzz is the tensor's principal value of largest size. A coupling is the size of eQVzz/h, for the isotope's tabulated quadrupole moment Q (Stone, IAEA, INDC(NDS)-0833, 2021, and for Bi arXiv:2503.19488). A site's number counts its element's sites in the structure's order.", "By Löwdin's projections in the DFT code, Bi's p orbital along the axis of Vzz holds 0.70 electrons, and the two across it 0.65 each on average. These counts move charge from anions to cations, so they compare only between sites with like neighbours, and to about 0.03 electron. In our tests an imbalance of under 0.2 electron followed the gradient poorly.", "Where the asymmetry is near 1, Vzz's sign and axis say little.", "The remaining notes are on the crystal's structure and ground state.", "The crystal's relaxation moved far from the starting structure."]}, "run_times": {"this_property": ["r²SCAN+rVV10 single point with electric field gradients (14 atoms, 98 k-points): 29 s on 4 vCPUs (Intel Xeon).", "r²SCAN+rVV10 single point (14 atoms, 98 k-points): 32 s on 16 vCPUs (Intel Xeon).", "Together these used 10 vCPU-minutes."]}}